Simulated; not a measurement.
{"formula": "SiS2", "space_group": "P2_1/c", "property": "band gap", "method": {"name": "HSE06, without phonons or spin–orbit coupling, but for the values that name the coupling", "program": "dft", "known_error": "In our tests on 150 semiconductors to which it gave 1 to 4 eV, HSE06 missed the measured gap by 0.3 eV on average, and was up to about 1 eV too narrow in ionic ones."}, "notes": ["Coordinates of k are in the reciprocal axes of the conventional cell."], "caution": "The crystal's structure or ground state is in some doubt; see the notes after the results.", "structure": {"cell": {"a": 7.39, "b": 7.52, "c": 15.081, "beta": 101.89}, "sites": [["Si", "4e", 0.0591, 0.1406, 0.3365], ["Si", "4e", 0.1966, 0.1294, 0.6645], ["Si", "4e", 0.3653, 0.1295, 0.0009], ["S", "4e", 0.0863, 0.611, 0.9036], ["S", "4e", 0.0894, 0.1276, 0.921], ["S", "4e", 0.2242, 0.6228, 0.2308], ["S", "4e", 0.2554, 0.1409, 0.2495], ["S", "4e", 0.4054, 0.1372, 0.5843], ["S", "4e", 0.4143, 0.6184, 0.5713]], "relaxed_in": "r²SCAN", "starting_structure": "a calculated one from the Materials Project"}, "values": {"band_gap_eV": 3.86, "gap_type": "direct", "valence_top_at": "Γ", "conduction_bottom_at": "Γ", "least_direct_gap_eV": 3.86, "band_gap_with_spin_orbit_eV": 3.86}, "ground_state": {"method": "r²SCAN", "program": "dft", "energy_above_hull_meV_per_atom": 18, "band_gap_eV": 3.18, "magnetic_order": "none"}, "notes_on_the_results": {"notes": ["The valence bands are as high at a point near k = (0.5, 0.27, −0.02), to within 0.01 eV.", "Spin–orbit coupling doesn't change the gap in r²SCAN on this structure, and so is taken not to change HSE06's.", "The remaining notes are on the crystal's structure and ground state.", "The crystal lies 18 meV per atom above another structure of this formula, one built by analogy with a form of GeS₂, in space group P2_1/c too, whose strongest bonds, judged by their lengths, form layers."]}, "run_times": {"this_property": ["HSE06 single point with band energies (36 atoms, 9 k-points, bands at 1 k-point): 24 s on 32 vCPUs (AMD EPYC).", "r²SCAN+SOC single point with band energies (36 atoms, 12 k-points, with a search for the band edges over many further k-points): 92 s on 16 vCPUs (AMD EPYC).", "Together these used 37 vCPU-minutes.", "Of these, the runs added for a study of the band edges with spin–orbit coupling (methods run: r²SCAN+SOC) used 25 vCPU-minutes.", "A calculation may also rest on runs that weren't added for it."]}}